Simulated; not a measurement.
{"formula": "Rb2PdSe16", "space_group": "P-4b2", "property": "refractive index and optical absorption", "method": {"name": "r²SCAN+rVV10 by independent particles, moved to HSE06's gap, without excitons, local fields, phonons or spin–orbit coupling", "program": "dft", "known_error": "In our tests on 54 crystals with direct gaps over 1.2 eV, it missed the refractive index measured below the gap by 3% on average, while Abbe numbers were about a quarter too high, and absorption near the edge was often only half the measured."}, "notes": ["The onsets share the error of HSE06's gap. In our tests on nine compounds of Pd, Pt or Ir without moments, none an oxide, fluoride or chloride, HSE06 missed the measured gap by 0.3 eV on average, either way.", "The remaining notes are on the crystal's structure and ground state.", "The gap in r²SCAN+rVV10 is typically 20 to 30% too narrow, by our tests."], "structure": {"cell": {"a": 12.687, "c": 6.873}, "sites": [["Rb", "2a", 0, 0, 0], ["Rb", "2d", 0, 0.5, 0.5], ["Pd", "2b", 0, 0, 0.5], ["Se", "8i", 0.0346, 0.1886, 0.4667], ["Se", "8i", 0.0777, 0.6923, 0.09], ["Se", "8i", 0.0813, 0.3062, 0.9079], ["Se", "8i", 0.2016, 0.7875, 0.6316]], "relaxed_in": "r²SCAN+rVV10", "starting_structure": "a calculated one from the Materials Project"}, "values": {"refractive_index_at_long_wavelengths": 2.94, "electronic_permittivity": 8.64, "refractive_index_at_589_nm": 3.78, "refractive_index_at_589_nm_by_polarisation": {"across c": 3.8, "along c": 3.74}, "birefringence_at_long_wavelengths": 0.373, "birefringence_at_589_nm": 0.059, "abbe_number": null, "onset_of_direct_absorption_at_1_per_μm_eV": 1.86, "onset_above_band_gap_eV": 0.25, "onset_of_direct_absorption_at_10_per_μm_eV": 2.03, "direct_absorption_at_589_nm_per_μm": 15, "efficiency_of_an_ideal_solar_cell_0.5_μm_thick_by_direct_absorption_percent": 22.5}, "ground_state": {"method": "r²SCAN+rVV10", "program": "dft", "energy_above_hull_meV_per_atom": 0, "magnetic_order": "none"}, "notes_on_the_results": {"notes": ["Every transition is moved up by 0.52 eV, which makes the least direct gap 1.76 eV, as in HSE06. The band gap in HSE06 is 1.61 eV, and without phonons nothing is absorbed between the two.", "The transition across r²SCAN+rVV10's least direct gap, at Γ, is weak: its Kane energy 2|p|²/m is 0.31 eV, as a mean over polarisations (0.47 across c and 0.00 along c). That is summed over the 2 transitions within about 0.03 eV of the lowest. The first transition at that point whose mean Kane energy is 1 eV or more lies 0.47 eV higher.", "The polarisations' onsets lie close together: their spread, from where one reaches 1 per μm to where all do, is 0.03 eV.", "Up to 9 eV, the mean ε₂, smoothed by 0.1 eV, has peaks of 11 at 3.4 eV and 5.5 at 7.8 eV.", "Light of 589 nm lies above the direct gap, so the index there is the real part of a complex one, which we haven't tested and which can change fast with the wavelength. The mean index doesn't rise from 656 nm to 486, where it is 3.83 and 3.55, so it has no Abbe number.", "Sunlight (AM1.5G) offers 25.2 mA/cm² above the band gap of 1.61 eV, of which a film 500 nm thick on a mirror, with no reflection at its front, absorbs 18.8 by direct transitions. With only the radiative loss of a perfect absorber with that gap, a film's efficiency would be 22.5%."]}, "run_times": {"this_property": ["HSE06 single point with band energies (38 atoms, 4 k-points, bands at 6 k-points): 2.3 min on 32 vCPUs (Intel Xeon).", "r²SCAN+rVV10 single point with independent-particle optics (38 atoms, 16 k-points, 496 bands, k·p interpolation between the k-points): 3.0 min on 16 vCPUs (Intel Xeon).", "r²SCAN+rVV10 single point with independent-particle optics (38 atoms, 16 k-points, 1 k-point for the optics, 69 empty bands): 82 s on 16 vCPUs (Intel Xeon).", "Together these used 2.4 vCPU-hours."]}}